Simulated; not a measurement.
{"formula": "Ag2Mn2InS6", "space_group": "C2/m", "property": "band gap", "method": {"name": "HSE06, without phonons or spin–orbit coupling", "program": "dft", "known_error": "In our tests HSE06 and r²SCAN disagreed on which magnets are half-metals, as on Co₂MnSi and Co₂FeSi, and we have no test of one spin's gap against measurement."}, "notes": ["HSE06 exaggerates a metal's splitting of the spins, and can make a half-metal of one that really has no such gap, or no moments.", "The calculation keeps the crystal's symmetry, so it could miss a gap that needs orbitals or charges to order, or atoms to pair.", "The remaining notes are on the crystal's structure and ground state.", "Without a U, r²SCAN can turn an insulating sulfide or selenide with moments into a metal, as r²SCAN did GaV₄S₈ in our tests, though most such metals had no gap in HSE06 either.", "r²SCAN can give a metal moments that are too large, or that the real one lacks, and can choose the wrong order."], "structure": {"cell": {"a": 6.208, "b": 10.829, "c": 6.61, "beta": 107.16}, "sites": [["Ag", "4g", 0, 0.1584, 0], ["Mn", "4h", 0, 0.3335, 0.5], ["In", "2c", 0, 0, 0.5], ["S", "4i", 0.286, 0, 0.2816], ["S", "8j", 0.2394, 0.18, 0.7202]], "relaxed_in": "r²SCAN", "starting_structure": "a calculated one from the Alexandria database"}, "values": {"band_gap_eV": 0.0, "gap_of_one_spin_eV": 2.37}, "ground_state": {"method": "r²SCAN", "program": "dft", "energy_above_hull_meV_per_atom": 54, "band_gap_eV": 0.0, "magnetic_order": "ferromagnetic"}, "notes_on_the_results": {"notes": ["It is a half-metal in HSE06: the minority spin has a gap of 2.37 eV, with the Fermi level about 0.5 eV above the gap's lower edge.", "In r²SCAN it is a half-metal too."]}, "run_times": {"this_property": ["HSE06 single point with band energies, 2 runs (11 atoms, 80 k-points, bands at 15 k-points, spin-polarised): 49 to 71 s each on 16 vCPUs (AMD EPYC).", "PBEsol+U single point, 2 runs (11 atoms, 18 k-points, spin-polarised): 8 to 9 s each on 4 vCPUs (AMD EPYC).", "PBEsol+U search for the lowest filling of the orbitals (11 atoms, 18 k-points, spin-polarised, light settings): 7 s on 4 vCPUs (AMD EPYC).", "Together these used 34 vCPU-minutes."]}}